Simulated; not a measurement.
{"formula": "Sm4Fe3B6", "space_group": "C2/m", "property": "magnetic moments under pressure", "method": {"name": "r²SCAN, from cells of slightly less and more volume with the shape and atoms relaxed, at 0 K", "program": "our DFT code", "known_error": "In our tests of r²SCAN on three strongly magnetic metals, the net moment's fall with pressure was within 12% of the measured one in two of them, but three times too small in YFe₂, and in 29 crystals whose d ln m/d ln V was 1 or more, another meta-GGA found no magnetic order in half, and typically differed by a factor of two in the rest; none of those tests used our PAW files with 4f in the core."}, "notes": ["The remaining notes are on the crystal's structure and ground state.", "Sm is calculated as trivalent, with its 4f electrons held in the core, so their moment and levels are left out. Its PAW file is pslibrary's, regenerated with an added f projector that was set by agreement with VASP.", "r²SCAN puts the magnetic metals Cr, Fe and Co too low in energy beside many of their compounds, so one that has been made can seem unstable, most of all where that element is among its competing phases.", "r²SCAN can give a metal moments that are too large, or that the real one lacks, and can choose the wrong order."], "values": {"log_moment_slope_with_log_volume": 1.34, "hydrostatic_bulk_modulus_GPa": 91.6}, "structure": {"cell": {"a": 9.33, "b": 5.377, "c": 7.767, "beta": 106.27}, "sites": [["Sm", "4i", 0.2298, 0, 0.7711], ["Sm", "4i", 0.4384, 0, 0.2301], ["Fe", "2a", 0, 0, 0], ["Fe", "4i", 0.126, 0, 0.3366], ["B", "4h", 0, 0.1675, 0.5], ["B", "8j", 0.1672, 0.3337, 0.5011]], "relaxed_in": "r²SCAN", "starting_structure": "a calculated one from the Materials Project"}, "ground_state": {"method": "r²SCAN", "program": "our DFT code", "energy_above_hull_meV_per_atom": 79, "magnetic_order_without_4f_moments": "antiferromagnetic"}, "notes_on_the_results": {"notes": ["With 2% less and more volume (steps of 0.02 in ln V), and the shape and atoms relaxed, in the same magnetic order, the pressure changes by +1.90 and −1.76 GPa, which is a bulk modulus of 91.6 GPa. Each 1% of volume changes a by 0.23%, b by 0.26% and c by 0.57%, and the angles too.", "The integral of the spin density's size, which is 0.71 μB per atom, changes by −2.87% when squeezed and by +2.49% when stretched, so d ln m/d ln V is 1.34.", "The remaining notes are on the crystal's structure and ground state.", "The crystal's relaxation began in space group R-3m with 13 atoms in the primitive cell, and didn't keep that symmetry."]}, "run_times": {"this_property": ["Our DFT code, r²SCAN relaxation in a fixed cell, 7 runs (26 atoms, 240 k-points, spin-polarised): from 58 s (2 steps) to 99 s (4 steps) on 16 vCPUs (AMD EPYC), summing to 9.5 min."]}}